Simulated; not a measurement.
{"formula": "KIO4", "space_group": "I4_1/a", "property": "point defect", "of": {"defect": "S on O's site"}, "method": {"name": "r²SCAN supercell at one k-point, searched from several starting structures in PBEsol, corrected for its size, and set against HSE06's band edges", "program": "VASP 6.6.1, with our DFT code for the band edges and the permittivity, and pydefect 0.10.1 for the correction"}, "notes": ["Charges from +4 to −2 were calculated, in a supercell of 60 atoms whose images lie 11.0 Å apart. There, at one mean-value k-point, away from Γ, VASP relaxed 22 defect structures with PBEsol, and then, with r²SCAN, the best at each charge that the defect held. A relaxation stops, often at its first step in the second functional, once it is predicted to gain under 4 meV more in the first or 8 meV in the second, and that gain is counted. One that runs out of steps may have up to 50 meV left. The size correction (after Kumagai and Oba) uses a static permittivity of 5.4 to 5.9 by axis.", "An electron that might trap itself beside it wasn't sought. Only the nearest neighbours are listed, so longer bonds may be left out.", "The remaining notes are on the crystal's structure and ground state.", "The gap in r²SCAN is typically 20 to 30% too narrow, by our tests."], "caution": "Some of these results are doubtful; see the notes after them.", "structure": {"origin_choice": 2, "cell": {"a": 5.746, "c": 12.481}, "sites": [["K", "4a", 0, 0.25, 0.125], ["I", "4b", 0, 0.25, 0.625], ["O", "16f", 0.1334, 0.0314, 0.7046]], "relaxed_in": "r²SCAN", "starting_structure": "a calculated one from the Materials Project"}, "values": {"stable_charges": null, "transition_levels": null, "formation_energy_with_fermi_level_at_valence_band_top_eV": null, "formation_energy_with_fermi_level_in_mid_gap_eV": null}, "ground_state": {"method": "r²SCAN", "program": "our DFT code", "energy_above_hull_meV_per_atom": 78, "magnetic_order": "none"}, "notes_on_the_results": {"notes": ["The band edges are HSE06's, by our DFT code, 4.4 eV apart. Aligned by the mean electrostatic potential, HSE06's valence-band top lies 0.85 eV below r²SCAN's, and its conduction-band bottom 0.45 eV above r²SCAN's, whose gap is 3.14 eV with the supercell's settings. These values leave out spin–orbit coupling, which hardly changes the ground state's gap. Unless it is said below, a deep level stays put while those edges move, so its depth changes by that edge's shift.", "The defect's levels aren't settled, since at a charge of +4, +3, +2, +1 and 0 the whole cell rearranged. Started from the same rearrangement, the perfect supercell gains nothing that matters in PBEsol, so the rearrangement is the defect's own, and reaches too far for this cell.", "The study goes on without counting those runs of the defect, so none of the numbers below is settled. That leaves no calculated state at a charge of +4 and +3, though one there may be stable. It may lie far lower, so any formation energy below may be far too high, and any charge beyond those that were calculated is a guess. As the Fermi level rises through the gap, the defect's charge goes from +2 to 0. (+2/0) lies 1.89 eV above the valence-band top and 2.54 eV below the conduction-band bottom. It takes more than one electron at once, but there the charge +1 lies 0.08 eV higher with its hole self-trapped (and its self-interaction taken out), so near that a negative U isn't shown.", "At a charge of 0, it has 1 I at 2.19 Å and 2 K at 2.99 Å, where O had 1 I at 1.78 Å and 2 K at 2.78 to 2.84 Å. At a charge of +2, it has 1 O at 1.69 Å, where O had 1 I at 1.78 Å (of which 1 I is now 2.44 Å away), and lies 0.7 Å off the site, and 2 O atoms have moved 0.7 to 0.9 Å off their sites.", "Formation energy, not settled: 8.81 eV with the Fermi level in mid-gap (5.02 eV at the valence-band top and 8.81 eV at the conduction-band bottom), with chemical potentials, counted from the elements at 0 K, of −6.51 eV for S and 0.00 eV for O, in equilibrium with I₂ gas at 1000 K and 1 bar, solid KIO₃ from the Materials Project and solid K₂SO₄ from the Materials Project. By these energies the crystal can't form from I₂ and O₂ at 1000 K and 1 bar (−1.06 eV for I and −1.10 eV for O), so, of the growths that its competing phases allow, the one that needs the least of those gases is taken, whether or not it is the best. These energies put the crystal 73 meV per atom above its competing phases of other formulas, so it is taken as level with them, which narrows the chemical potentials' range or fixes them.", "At a charge of +1 the defect can capture an electron from the conduction-band bottom, which frees 2.62 eV. Its luminescence isn't settled, since its levels aren't, so these numbers are only for information. The atoms then move, by 3.6 amu^½ Å in mass-weighted distance, and give 1.02 eV to phonons, so the emission peaks at 1.60 eV. Of that relaxation, 0.38 eV is the correction for the cell's size, mostly for the ions' polarisation beyond it. The motion and its forces are only those within the cell. By the forces that set off that motion, the phonons' mean energy is 44 meV, and so the Huang–Rhys factor is 23. That makes the band 0.50 eV wide at half its height in the cold, and 0.60 eV at 300 K. The two states' parabolas cross 0.63 eV up, which is the classical barrier to capture without light. Any error in HSE06's gap passes into these energies. This capture is at the level (+1/0), 1.82 eV above the valence-band top and 2.62 eV below the conduction-band bottom. That isn't among the levels above, since the state at a charge of +1 misses being stable by 0.08 eV where it comes nearest. In that state the hole traps itself. 64% of its orbital is on one S, with 24% in all on three O nearby. The S's bond to I, of 2.19 Å, lengthens by 0.11 Å, and its 2 bonds to K, of 2.99 Å, lengthen by between 0.02 and 0.10 Å. Farther out, two O at 3.04 to 3.24 Å move most, by 0.24 to 0.30 Å inwards.", "At a charge of +4, +3, +2, +1 and 0 at least one starting structure didn't settle, or rearranged the whole cell, and is left out.", "These further numbers aren't settled. States at a charge of +4, +3, +2, +1 and 0 aren't counted, since the whole cell rearranged. If they are counted, then by r²SCAN's own states, at +4, +3, +2, +1 and 0, without the trapped one, (+4/+2) lies 0.18 eV above the valence-band top, (+2/0) lies 2.15 eV above the valence-band top, the uncounted state at a charge of +3 misses being stable by 3.27 eV and the uncounted state at a charge of +1 misses being stable by 1.84 eV. The formation energy in mid-gap is then 4.76 eV, under the conditions of growth that favour the defect most."], "on_the_method": {"known_error": "This sort of defect wasn't checked systematically, but donors' levels deeper than 0.1 eV were 0.4 eV from measured ones on average, and anion vacancies' 0.6 eV; formation energies were 0.5 eV off for Schottky and Frenkel pairs, nearly all in halides, and a like calculation of neutral oxygen vacancies was 0.8 eV off."}}, "run_times": {"this_property": ["Our DFT code, r²SCAN single point (12 atoms, 4×4×4 k-mesh): 11 s on 4 vCPUs (Intel Xeon).", "Our DFT code, HSE06 single point with band energies (12 atoms, 32 k-points, bands at 1 k-point): 17 s on 16 vCPUs (AMD EPYC).", "Our DFT code, r²SCAN single point with band energies (12 atoms, 5×5×5 k-mesh, bands at 4 k-points): 13 s on 4 vCPUs (Intel Xeon).", "Our DFT code, r²SCAN DFPT Γ-point phonons, permittivity and Born charges with their ground state (12 atoms, 4×4×4 k-mesh, further k-points of its own for the field's response): 17 s on 16 vCPUs (AMD EPYC).", "pydefect, finite-size charge corrections, 34 runs: 2 to 4 s each on 4 vCPUs, summing to 77 s.", "Its runs, timed or not, include those on the perfect crystal, and any on an element, but not those behind its hull of competing phases."]}}